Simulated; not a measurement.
{"formula": "AgZrSnS4", "space_group": "Imma", "property": "plasma frequency and Fermi velocity", "method": {"name": "r²SCAN", "program": "The DFT code and BoltzTraP2 26.3.1", "known_error": "In our tests on 28 metals, its plasma frequencies missed the measured ones by 13% in the median and were mostly too high, most of all in the magnets Fe and FeSn, at 1.7 and 2.6 times the measured."}, "notes": ["BoltzTraP2 interpolated the bands from 729 irreducible k-points. The sums over the Fermi surface are at 300 K, without spin–orbit coupling. The plasma frequency is Drude's, unscreened. All electrons are taken to have one mean free path λ, which isn't calculated. Correlations that make electrons heavier are left out."], "structure": {"cell": {"a": 7.548, "b": 7.692, "c": 11.103}, "sites": [["Ag", "4e", 0, 0.25, 0.6284], ["Zr", "4c", 0.25, 0.25, 0.25], ["Sn", "4a", 0, 0, 0], ["S", "8h", 0, 0.0186, 0.2399], ["S", "8i", 0.2441, 0.25, 0.0194]], "relaxed_in": "r²SCAN", "starting_structure": "a calculated one from the Alexandria database"}, "values": {"plasma_frequency_eV": 2.41, "rms_fermi_velocity_1e5_m_per_s": 4.0, "resistivity_times_mean_free_path_1e-16_ohm_m2": 38.3, "lowest_plasma_frequency_eV": 1.75, "highest_plasma_frequency_eV": 3.07, "resistivity_times_mean_free_path_along_best_axis_1e-16_ohm_m2": 27.6, "resistivity_times_mean_free_path_along_worst_axis_1e-16_ohm_m2": 47.6}, "ground_state": {"method": "r²SCAN", "program": "dft", "energy_above_hull_meV_per_atom": 15, "magnetic_order": "none"}, "notes_on_the_results": {"notes": ["The plasma frequency is 3.07 eV along c, 2.21 along b and 1.75 along a, with a root mean square of 2.41. On their own k-mesh, these sums have 0.32 states per eV and atom at the Fermi level.", "The resistivity times λ is 27.6 × 10⁻¹⁶ Ω m² along c, 47.5 along a and 47.6 along b, with a harmonic mean of 38.3."]}, "run_times": {"this_property": ["r²SCAN single point with band energies, 7 runs (14 atoms, 144 k-points): from 12 s (bands at 46 k-points) to 45 s (bands at 320 k-points) on 16 vCPUs (AMD EPYC), summing to 2.9 min.", "BoltzTraP2, band interpolation and Boltzmann transport, 4 runs (14 atoms, 3 bands): from 3 s (46 irreducible k-points) to 5 s (729 irreducible k-points) on 4 vCPUs (AMD EPYC), summing to 14 s.", "Together these used 47 vCPU-minutes."]}}